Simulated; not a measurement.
{"formula": "In2TaBr6", "space_group": "P-1", "property": "relaxed structure and formation energy", "method": {"name": "r²SCAN+rVV10", "program": "dft", "known_error": "On layered crystals in our tests, it missed measured formation enthalpies by 0.08 eV per atom and volumes by 1.9% on average. Its competing phases and elements may have used any of our builds. Put on one zero, their energies agreed within 0.13 meV per atom in nine of ten, but about one magnetic run in fifty ended in another state."}, "notes": ["A learned potential took the relaxation's first steps, and DFT finished it. No distortion of lower symmetry was looked for, except any that an order of spins or orbitals brings, so the crystal may be unstable against one.", "The values with spin–orbit coupling rest on a further run, with no atom moved and the spins started along c. All the others leave it out.", "The hull is built from a list of measured and predicted phases of these elements, in the same method. Most of those were relaxed by a learned potential and then loosely by DFT, which in a few left the potential's cell as it was.", "In our tests the cohesive energies of 22 transition metals missed by 0.4 eV per atom on average, and a compound carries its elements' errors in proportion.", "A label such as Br1 counts that element's sites, in the structure's order.", "Our list of phases has no other structure of this formula, so none was compared.", "Its gap is called direct or indirect in the zone of the magnetic cell, which is twice as large as the crystal's primitive cell and folds its bands.", "Without a U, the gap in r²SCAN+rVV10 of a compound with moments on an open d shell can be several times too narrow.", "The magnetic orders were compared without spin–orbit coupling, which is strong on Ta, and can change which is lowest.", "r²SCAN+rVV10 can choose the wrong magnetic order, or give one to a crystal that really has none."], "structure": {"cell": {"a": 5.994, "b": 7.278, "c": 7.311, "alpha": 61.08, "beta": 89.55, "gamma": 89.37}, "sites": [["In", "2i", 0.1652, 0.342, 0.337], ["Ta", "1a", 0, 0, 0], ["Br", "2i", 0.2341, 0.3353, 0.8766], ["Br", "2i", 0.2379, 0.7943, 0.333], ["Br", "2i", 0.2462, 0.8755, 0.7982]], "relaxed_in": "r²SCAN+rVV10", "before_relaxation": {"source": "a calculated one from the Alexandria database", "space_group": "C2/m", "cell": {"a": 12.991, "b": 7.513, "c": 6.675, "beta": 90.67}, "sites": [["In", "4i", 0.3312, 0, 0.8733], ["Ta", "2a", 0, 0, 0], ["Br", "4i", 0.1631, 0, 0.2236], ["Br", "8j", 0.081, 0.2432, 0.7796]]}}, "values": {"formation_energy_eV_per_atom": -0.881, "energy_above_hull_meV_per_atom": 67, "cohesive_energy_eV_per_atom": 3.38, "band_gap_eV": 0.36, "gap_is_direct": false, "least_direct_gap_eV": 0.49, "density_g_per_cm3": 5.29, "volume_Å3_per_atom": 31.01, "magnetic_order": "antiferromagnetic", "kind_of_order_is_decided_in_this_method": true, "net_moment_μB_per_formula_unit": 0.0, "formation_energy_with_spin_orbit_eV_per_atom": -0.875, "band_gap_with_spin_orbit_eV": 0.34, "dimensions_of_bonding": 2, "is_polar": false, "nearest_neighbours_Å": {"Ta–Br": 2.53, "In–Br": 3.17}, "neighbours": {"In": "6 Br at 3.17 to 3.47 Å [3 more Br at 3.95 to 4.02 Å]", "Ta": "6 Br (2 at 2.53, 2 at 2.58 and 2 at 2.59 Å) [TaBr₆ octahedron]", "Br1": "1 Ta at 2.58 Å and 2 In at 3.17 and 3.41 Å", "Br2": "1 Ta at 2.59 Å and 2 In at 3.21 and 3.31 Å", "Br3": "1 Ta at 2.53 Å and 2 In at 3.35 and 3.47 Å"}, "lowest_mixture_of_other_formulas": [{"formula": "In2Ta3Br9", "space_group": "C2/m", "share_of_atoms": 0.518, "formation_energy_eV_per_atom": -0.949, "structure_is_by_analogy": true}, {"formula": "InBr3", "space_group": "C2/m", "share_of_atoms": 0.333, "formation_energy_eV_per_atom": -1.007, "structure_is_from": "the Materials Project"}, {"formula": "In7Br9", "space_group": "Pa-3", "share_of_atoms": 0.148, "formation_energy_eV_per_atom": -0.812, "structure_is_from": "the Materials Project"}], "energy_above_that_mixture_meV_per_atom": 67}, "notes_on_the_results": {"notes": ["The crystal's relaxation began in space group C2/m with 9 atoms in the primitive cell, and didn't keep that symmetry.", "Through its 6 Br, In shares edges with 3 In and 3 Ta. Through its 6 Br, Ta shares edges with 6 In.", "The strongest bonds, judged by their lengths, form layers, and the shortest contact between those is Br–Br at 3.76 Å.", "The formation energy is relative to fcc In, bcc Ta and solid Br₂."]}, "run_times": {"relaxation_and_ground_state": ["The learned potential PET-MAD, first guess at the structure, which DFT may not use (9 atoms): 14 s on 4 vCPUs (AMD EPYC).", "r²SCAN+rVV10 single point, 4 runs (9 atoms): from 5 s (48 k-points, light settings) to 16 s (48 k-points, spin-polarised, light settings) on 4 vCPUs (Intel Xeon), summing to 50 s.", "r²SCAN+rVV10 single point, 10 runs (spin-polarised): from 6 s (9 atoms, 64 k-points, light settings) to 24 s (9 atoms, 192 k-points) on 16 vCPUs (Intel Xeon), summing to 1.9 min.", "r²SCAN+rVV10 relaxation, 7 runs (spin-polarised): from 14 s (9 atoms, 126 k-points, 2 steps) to 84 s (18 atoms, 36 k-points, 15 steps) on 16 vCPUs (Intel Xeon), summing to 4.5 min.", "r²SCAN+rVV10 single point with band energies, 4 runs (18 atoms, spin-polarised): from 11 s (36 k-points, bands at 12 k-points) to 42 s (72 k-points, bands at 155 k-points) on 16 vCPUs (Intel Xeon), summing to 2.1 min.", "r²SCAN+rVV10+SOC single point with band energies (18 atoms, 36 k-points, bands at 12 k-points): 92 s on 16 vCPUs (Intel Xeon).", "Together these used 2.8 vCPU-hours."]}}